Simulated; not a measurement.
{"formula": "Au2GaBi", "space_group": "C2/m", "property": "orbital make-up of the electronic states", "method": {"name": "r²SCAN, with Löwdin's projections of the states", "program": "our DFT code", "known_error": "In our tests on 61 crystals, our DFT code and VASP agreed within 0.05 eV on a centre and 1 point on a share nine times in ten, but another choice of orbitals often changes a share by 10 to 60% of itself, and typically moves a centre by 0.1 eV, or by 0.3 for an early metal's d and 0.7 for a metal's p."}, "notes": ["Our DFT code projects the states on free atoms' orbitals, made orthogonal by Löwdin's method, and our own script averages over energy, so counts and shares are approximate.", "A shell's centre is the mean energy of the middle 80% of its filled states, over all its element's atoms, and its marks are the means around their 10% and 90% points. Its count includes its share of the bonds, so a formally empty shell has one too.", "Energies are from the Fermi level, and states are counted down to −12 eV, or −17 for Ga 4s, Ga 4p, Bi 6s and Bi 6p. A shell may have gaps between its marks, so its centre is a mean and needn't be a level. Weight in a distant band can pull a mark far out, and the centre too.", "Densities of states are of both spins, and are converged to about 5%, except beside narrow peaks and in dips. Those at the Fermi level are averaged over about 0.1 eV, so beside a steep edge they take in its tail.", "The rest of the states lies in shells that aren't named, such as most elements' outer s, or in no orbital, as between the atoms. Most metals' empty p shells aren't projected on, so their neighbours' counts and shares take in part of that weight.", "These states are calculated without spin–orbit coupling, which would split Au 5d and Bi 6p."], "structure": {"cell": {"a": 7.595, "b": 3.73, "c": 6.389, "beta": 106.42}, "sites": [["Au", "4i", 0.2631, 0, 0.8038], ["Ga", "2a", 0, 0, 0], ["Bi", "2d", 0, 0.5, 0.5]], "relaxed_in": "r²SCAN", "starting_structure": "a calculated one from the Alexandria database"}, "values": {"filled_shells": {"Au 5d": {"electrons_per_atom": 9.6, "centre_eV": -4.84, "lower_mark_eV": -6.0, "upper_mark_eV": -3.5}, "Ga 4s": {"electrons_per_atom": 1.5, "centre_eV": -6.25, "lower_mark_eV": -8.8, "upper_mark_eV": -1.1}, "Ga 4p": {"electrons_per_atom": 2.1, "centre_eV": -3.98, "lower_mark_eV": null, "upper_mark_eV": -0.5}, "Bi 6s": {"electrons_per_atom": 1.9, "centre_eV": -10.92, "lower_mark_eV": -12.2, "upper_mark_eV": -4.3}, "Bi 6p": {"electrons_per_atom": 3.1, "centre_eV": -3.21, "lower_mark_eV": -6.3, "upper_mark_eV": -0.5}}, "states_at_the_fermi_level_per_eV_per_atom": 0.39, "mean_states_per_eV_per_atom_in_ranges_from_the_fermi_level": {"−1.5 to 0 eV": 0.38, "−0.3 to 0 eV": 0.4, "0 to 0.3 eV": 0.42, "0 to 1.5 eV": 0.39}, "shares_at_the_fermi_level_percent": {"Bi 6p": 39, "Ga 4p": 27, "Au 5d": 12, "Ga 4s": 6, "Bi 6s": 2, "the rest": 14}, "states_at_the_fermi_level_per_eV_per_atom_of_its_element": {"Au 5d": 0.091, "Ga 4s": 0.1, "Ga 4p": 0.43, "Bi 6s": 0.029, "Bi 6p": 0.61}}, "ground_state": {"method": "r²SCAN", "program": "our DFT code", "energy_above_hull_meV_per_atom": 62, "magnetic_order": "none"}, "notes_on_the_results": {"notes": ["Part of Ga 4p lies far down, among the s bands, which pull its lower mark down to −7.9 eV, so that isn't given as a value.", "Within 1.5 eV of the Fermi level the density of states, per eV and atom and averaged over about 0.1 eV, is highest (0.42) at −0.55 eV. Within 1.5 eV of the Fermi level it is lowest (0.34) at −1.25 eV."]}, "run_times": {"this_property": ["Our DFT code, r²SCAN single point with density of states (4 atoms, 726 k-points, 4,400-point k-mesh for the density of states): 10 s on 16 vCPUs (AMD EPYC)."]}}